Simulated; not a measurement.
{"material": "amorphous SiO₂/largely crystalline HfO₂ with an oxide layer of 50% Sn and 50% Zr", "family": "dipole layers between amorphous silica and largely crystalline hafnia", "design": {"dopant": "Zr", "codopant": "Sn", "share": 50}, "added_cations_1e14_per_cm2": {"Sn": 3.63, "Zr": 3.63}, "method": "Learned potentials made this structure. NEP89 quenched the two films, and PET-MAD relaxed them, and then, with every mass set to 25 u, melted the middle of the stack at 5000 K, held it at 3200 K for 4.5 ps, cooled it to 1400 K in 9 ps and then to 100 K, and relaxed it. r²SCAN at 500 eV (PAW, Γ point, dipole correction) then relaxed it for up to 12 steps, towards 0.12 eV/Å. Atoms tagged 0 stayed where the potentials put them, and those tagged 2 moved as one body. The undoped stacks' and crystalline oxides' values were calculated beforehand in the DFT code, with the same PAW files. A threshold shift is the vacuum step of a blank, which is the same stack with a layer of HfO₂, less this stack's.", "check_against_measurements": "This method missed its check: for six elements, differences between mean shifts were 0.32 V off, where 0.25 was allowed and predicting no change gives 0.44. That supports a large change's direction, and not its size. The other quantities are unchecked. No measured shift was compared for Sn. No measured shift was compared for Zr.", "limits": "There is no silicon channel, gate metal or fixed charge, and the layer was put at the interface by hand. The potentials have no explicit long-range electrostatics. PET-MAD's energies favour large dipoles more than r²SCAN's do, so it probably exaggerates differences between layers. The slab's free faces can set its gap. The melt's height is fixed by an assumed volume for each oxide, which the added thickness mostly repeats.", "note": "This is one small glass. Its step scatters from glass to glass by 0.6 to 1.2 V, depending on the layer, so only the mean of many is a prediction. A state's shares are as the DFT code divides it among the atoms, and another division would give other shares.", "zero_of_the_shifts": "The blank only adds HfO₂ to HfO₂, which should shift nothing, yet its vacuum step lies 0.26 ± 0.05 V from that of the stack with no layer, for an unknown cause. So the zero of these shifts is unsure by about that much, and those from the blank were mostly more negative than the measured ones. This layer's mean shift is negative from the blank and positive from the stack with no layer, so the calculation doesn't show which way it moves a threshold.", "threshold_shift_of_all_cells_V": {"mean": -0.092, "standard_error": 0.066, "cells": 121, "mean_from_the_stack_with_no_layer": 0.193}, "r2SCAN": {"vacuum_step_hafnia_less_silica_eV": -2.269, "slab_gap_eV": 3.471, "highest_filled_state_shares": {"Si": 0.04, "O": 0.96, "Hf": 0.0, "Sn": 0.0, "Zr": 0.0}, "lowest_empty_state_shares": {"Si": 0.02, "O": 0.54, "Hf": 0.13, "Sn": 0.22, "Zr": 0.08}, "threshold_shift_V": 0.403, "largest_force_left_eV_per_angstrom": 0.082, "dopants": {"Sn": {"effective_coordination_number": 4.57, "oxygen_bond_angstrom": 1.989, "share_of_its_oxygens_on_Si": 0.56, "share_of_its_oxygens_on_Hf": 0.39}, "Zr": {"effective_coordination_number": 5.13, "oxygen_bond_angstrom": 2.083, "share_of_its_oxygens_on_Si": 0.32, "share_of_its_oxygens_on_Hf": 0.63}}, "Si_O_Si_bridges": 38, "oxygens_on_one_Si": 20, "O_O_bonds": 0}, "structure_from_the_learned_potentials": {"cell_angstrom": [10.5, 10.5, 29.0], "elements": "Si O O O O Si O Si O O O O O O O O Si O O O O Si Si O Si Si Si Si O O O O O O O O O Si O O O Si Si O O O Si O Si Si Si Si O O Si O O O O O O O Si Si O O Si Si O Si O O O O O O O Hf O O O O O O Hf Hf Hf Hf Hf Hf Hf O O Hf Hf Hf Hf Hf Hf Hf Hf Hf Hf O O O O O Hf O O O Hf O O Hf O O O O O O O O O O O O O Hf O O Hf O O O O O Hf O O O O O Sn O Sn O O Sn O Zr O O O O O Zr O O O Sn O O O Zr Zr O", "tags": "000001100110010111111111100010001000000110111110011101001001010011111110221112121112121112222121111112212212211121221112221222122211222211122112111111111111111111111111", "positions_angstrom": [[9.438, 1.567, 7.251], [3.667, 6.087, 7.41], [10.252, 8.343, 5.63], [7.912, 2.169, 7.404], [0.241, 3.894, 8.532], [1.763, 6.657, 11.681], [5.303, 1.957, 16.535], [0.986, 3.529, 7.159], [6.335, 0.138, 7.165], [6.646, 4.696, 11.377], [5.663, 9.836, 10.41], [3.45, 8.221, 8.934], [4.907, 9.695, 5.273], [1.692, 2.234, 10.489], [9.073, 8.654, 8.13], [3.793, 3.961, 11.0], [3.095, 2.568, 11.34], [6.798, 1.385, 11.582], [1.892, 6.252, 16.504], [1.173, 6.247, 13.191], [3.804, 7.594, 14.773], [6.516, 8.628, 11.088], [7.418, 0.565, 12.823], [8.538, 6.423, 12.272], [10.278, 5.046, 9.65], [6.342, 1.71, 7.52], [2.511, 9.424, 8.343], [1.383, 8.343, 5.834], [1.563, 8.302, 11.621], [2.467, 2.821, 7.281], [5.47, 8.047, 7.214], [5.261, 2.635, 6.704], [7.425, 9.474, 12.28], [9.355, 0.16, 6.47], [1.267, 4.969, 6.484], [10.402, 2.577, 6.395], [9.43, 6.233, 8.87], [3.481, 10.419, 5.685], [10.253, 1.352, 8.645], [1.848, 10.372, 9.404], [5.298, 6.384, 9.332], [2.72, 5.62, 6.164], [4.292, 3.211, 16.317], [9.246, 4.374, 10.707], [5.929, 1.732, 9.105], [5.91, 7.45, 11.998], [1.936, 2.329, 14.353], [7.583, 8.795, 5.885], [6.082, 9.27, 6.35], [5.621, 0.98, 10.499], [5.12, 7.839, 15.63], [8.905, 7.688, 9.369], [2.229, 6.995, 5.4], [0.131, 0.19, 11.156], [9.071, 9.065, 6.541], [2.196, 9.582, 5.115], [9.943, 8.938, 13.027], [1.453, 8.596, 7.44], [3.56, 4.339, 5.497], [7.419, 7.956, 9.931], [3.37, 10.364, 7.326], [0.998, 5.776, 10.516], [4.518, 7.212, 8.223], [3.714, 2.834, 6.184], [7.81, 6.185, 14.847], [2.698, 2.43, 12.944], [0.152, 9.104, 11.564], [8.177, 4.896, 11.855], [6.599, 0.778, 14.193], [0.802, 1.001, 9.888], [4.15, 1.358, 11.033], [3.457, 1.497, 5.254], [0.233, 9.706, 21.858], [3.738, 1.932, 22.067], [8.744, 8.837, 15.299], [5.651, 6.544, 16.447], [1.908, 0.595, 20.056], [7.236, 0.46, 23.447], [3.851, 3.496, 17.958], [7.232, 9.705, 21.86], [5.223, 4.269, 15.582], [5.322, 8.52, 20.011], [2.063, 3.293, 20.163], [5.484, 6.866, 23.878], [5.682, 7.178, 18.445], [3.736, 0.458, 23.446], [7.322, 4.507, 19.813], [7.307, 9.903, 19.633], [5.877, 0.025, 15.879], [1.984, 8.297, 22.343], [8.985, 3.05, 22.363], [8.983, 4.424, 23.832], [1.986, 1.61, 23.882], [1.797, 7.06, 18.314], [5.485, 8.296, 22.343], [0.309, 9.828, 19.666], [0.144, 4.528, 19.75], [9.191, 2.771, 14.44], [9.033, 7.164, 18.724], [3.629, 9.811, 19.708], [5.516, 1.905, 18.639], [7.234, 5.716, 23.457], [3.734, 5.717, 23.457], [5.571, 0.483, 20.017], [8.984, 6.865, 23.878], [5.483, 9.671, 23.81], [9.093, 0.51, 19.27], [1.982, 4.424, 23.832], [5.486, 3.048, 22.364], [6.202, 8.625, 14.723], [7.4, 8.354, 18.359], [8.374, 3.564, 16.12], [0.234, 5.716, 23.456], [2.89, 2.86, 15.605], [3.733, 4.456, 21.878], [0.236, 0.46, 23.446], [8.987, 3.285, 20.243], [8.917, 5.822, 20.191], [7.213, 3.072, 18.345], [0.234, 4.458, 21.876], [5.484, 4.424, 23.831], [7.235, 4.458, 21.877], [9.034, 8.617, 20.254], [0.235, 1.935, 22.067], [8.988, 9.669, 23.811], [1.983, 6.866, 23.876], [3.709, 0.855, 18.273], [3.735, 7.18, 22.061], [0.234, 7.179, 22.059], [8.985, 8.295, 22.343], [9.271, 1.186, 15.958], [0.175, 3.008, 18.246], [1.987, 3.048, 22.363], [8.986, 1.608, 23.885], [7.234, 7.179, 22.06], [7.237, 1.934, 22.068], [1.898, 5.712, 19.888], [10.489, 5.844, 18.223], [3.771, 4.832, 19.77], [5.488, 1.609, 23.885], [1.986, 9.671, 23.811], [1.987, 8.507, 20.226], [5.394, 3.279, 20.193], [3.73, 9.705, 21.858], [4.967, 5.655, 11.118], [5.657, 5.754, 19.934], [1.937, 7.05, 14.774], [7.446, 5.767, 18.036], [3.338, 6.499, 11.767], [7.0, 5.014, 16.137], [8.942, 0.986, 13.327], [8.912, 1.991, 17.768], [2.774, 8.929, 17.947], [8.368, 3.887, 13.126], [5.148, 8.816, 16.98], [0.119, 8.384, 18.269], [1.181, 8.84, 15.335], [10.04, 10.087, 14.733], [1.442, 0.833, 14.819], [0.58, 3.209, 14.349], [6.931, 0.514, 17.798], [2.376, 10.132, 16.369], [3.996, 0.003, 15.367], [9.866, 8.261, 10.487], [3.783, 6.443, 18.493], [7.948, 7.73, 13.702], [2.004, 2.004, 18.598], [0.976, 0.489, 17.633]]}, "structure_after_r2SCAN": {"cell_angstrom": [10.5, 10.5, 29.0], "elements": "Si O O O O Si O Si O O O O O O O O Si O O O O Si Si O Si Si Si Si O O O O O O O O O Si O O O Si Si O O O Si O Si Si Si Si O O Si O O O O O O O Si Si O O Si Si O Si O O O O O O O Hf O O O O O O Hf Hf Hf Hf Hf Hf Hf O O Hf Hf Hf Hf Hf Hf Hf Hf Hf Hf O O O O O Hf O O O Hf O O Hf O O O O O O O O O O O O O Hf O O Hf O O O O O Hf O O O O O Sn O Sn O O Sn O Zr O O O O O Zr O O O Sn O O O Zr Zr O", "tags": "000001100110010111111111100010001000000110111110011101001001010011111110221112121112121112222121111112212212211121221112221222122211222211122112111111111111111111111111", "positions_angstrom": [[9.438, 1.567, 7.251], [3.667, 6.087, 7.41], [10.252, 8.343, 5.63], [7.912, 2.169, 7.404], [0.241, 3.894, 8.532], [1.728, 6.611, 11.572], [5.122, 1.707, 16.344], [0.986, 3.529, 7.159], [6.335, 0.138, 7.165], [6.594, 4.605, 11.293], [5.596, 9.763, 10.34], [3.45, 8.221, 8.934], [4.907, 9.695, 5.273], [1.649, 2.21, 10.472], [9.073, 8.654, 8.13], [3.763, 3.891, 11.001], [3.055, 2.495, 11.304], [6.741, 1.292, 11.518], [1.699, 5.927, 16.285], [1.049, 6.085, 12.999], [3.586, 7.448, 14.584], [6.446, 8.546, 10.997], [7.351, 0.434, 12.727], [8.49, 6.305, 12.204], [10.257, 5.028, 9.611], [6.342, 1.71, 7.52], [2.511, 9.424, 8.343], [1.383, 8.343, 5.834], [1.519, 8.253, 11.59], [2.467, 2.821, 7.281], [5.47, 8.047, 7.214], [5.261, 2.635, 6.704], [7.365, 9.36, 12.188], [9.355, 0.16, 6.47], [1.267, 4.969, 6.484], [10.402, 2.577, 6.395], [9.43, 6.233, 8.87], [3.481, 10.419, 5.685], [10.253, 1.352, 8.645], [1.837, 10.352, 9.413], [5.287, 6.36, 9.322], [2.72, 5.62, 6.164], [4.11, 2.954, 16.134], [9.231, 4.314, 10.647], [5.89, 1.711, 9.089], [5.888, 7.354, 11.936], [1.785, 2.103, 14.223], [7.583, 8.795, 5.885], [6.082, 9.27, 6.35], [5.56, 0.907, 10.441], [4.915, 7.64, 15.428], [8.872, 7.668, 9.341], [2.229, 6.995, 5.4], [0.099, 0.143, 11.141], [9.071, 9.065, 6.541], [2.196, 9.582, 5.115], [9.873, 8.85, 12.989], [1.453, 8.596, 7.44], [3.56, 4.339, 5.497], [7.366, 7.892, 9.855], [3.37, 10.364, 7.326], [1.01, 5.75, 10.393], [4.518, 7.212, 8.223], [3.714, 2.834, 6.184], [7.639, 6.023, 14.723], [2.655, 2.32, 12.9], [0.107, 9.057, 11.549], [8.127, 4.785, 11.769], [6.507, 0.607, 14.084], [0.774, 0.966, 9.883], [4.095, 1.282, 10.985], [3.457, 1.497, 5.254], [-0.022, 9.367, 21.606], [3.482, 1.593, 21.814], [8.528, 8.678, 15.2], [5.384, 6.292, 16.197], [1.657, 0.286, 19.786], [6.981, 0.121, 23.194], [3.702, 3.236, 17.769], [6.977, 9.367, 21.607], [4.999, 3.998, 15.329], [5.071, 8.2, 19.785], [1.828, 2.972, 19.907], [5.229, 6.528, 23.625], [5.425, 6.879, 18.212], [3.48, 0.12, 23.193], [7.062, 4.234, 19.576], [7.073, 9.59, 19.4], [5.734, -0.207, 15.696], [1.729, 7.958, 22.09], [8.73, 2.712, 22.11], [8.728, 4.085, 23.579], [1.731, 1.271, 23.63], [1.561, 6.754, 18.082], [5.23, 7.958, 22.09], [0.07, 9.509, 19.427], [-0.086, 4.219, 19.496], [9.066, 2.608, 14.333], [8.79, 6.855, 18.466], [3.391, 9.504, 19.464], [5.266, 1.614, 18.443], [6.979, 5.378, 23.204], [3.479, 5.378, 23.204], [5.32, 0.163, 19.791], [8.729, 6.527, 23.625], [5.228, 9.332, 23.557], [8.873, 0.194, 19.064], [1.727, 4.085, 23.579], [5.23, 2.71, 22.111], [6.013, 8.422, 14.546], [7.153, 8.057, 18.138], [8.154, 3.374, 15.971], [-0.021, 5.377, 23.203], [2.662, 2.551, 15.561], [3.477, 4.118, 21.625], [-0.02, 0.121, 23.193], [8.728, 2.952, 19.961], [8.679, 5.506, 19.933], [6.92, 2.813, 18.128], [-0.022, 4.119, 21.623], [5.229, 4.086, 23.578], [6.98, 4.12, 21.624], [8.793, 8.286, 20.007], [-0.02, 1.596, 21.814], [8.732, 9.33, 23.558], [1.728, 6.527, 23.623], [3.484, 0.555, 18.023], [3.48, 6.841, 21.808], [-0.022, 6.841, 21.806], [8.73, 7.957, 22.09], [9.089, 1.021, 15.854], [-0.05, 2.707, 18.024], [1.731, 2.71, 22.11], [8.73, 1.27, 23.632], [6.979, 6.841, 21.807], [6.981, 1.596, 21.815], [1.647, 5.401, 19.653], [10.255, 5.535, 17.974], [3.529, 4.528, 19.541], [5.232, 1.27, 23.632], [1.73, 9.333, 23.558], [1.739, 8.187, 19.98], [5.141, 2.969, 19.986], [3.475, 9.366, 21.605], [4.919, 5.572, 11.064], [5.408, 5.457, 19.716], [1.752, 6.829, 14.615], [7.168, 5.491, 17.802], [3.302, 6.45, 11.706], [6.76, 4.781, 15.88], [8.857, 0.845, 13.245], [8.628, 1.75, 17.65], [2.569, 8.622, 17.725], [8.284, 3.756, 13.028], [4.947, 8.581, 16.798], [-0.121, 8.077, 18.027], [1.004, 8.586, 15.24], [9.891, 9.909, 14.724], [1.305, 0.584, 14.594], [0.456, 3.016, 14.238], [6.733, 0.253, 17.614], [2.276, 9.868, 16.155], [3.864, -0.232, 15.135], [9.787, 8.228, 10.496], [3.541, 6.135, 18.273], [7.786, 7.584, 13.576], [1.761, 1.703, 18.316], [0.791, 0.177, 17.336]]}, "run_times": ["melt and quench of 2 cells with the learned potential PET-MAD, 64 runs (168 atoms): 2,034 to 7,077 s each on 4 vCPUs (AMD EPYC, Intel Xeon).", "r²SCAN relaxation, 127 runs (168 atoms): 129 to 1,223 s each on 16 vCPUs (AMD EPYC, Intel Xeon).", "HSE06 single point, 4 runs (168 atoms): 592 to 696 s each on 16 vCPUs (AMD EPYC, Intel Xeon)."]}